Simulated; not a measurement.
{"formula": "Sc6PdCu2", "space_group": "Immm", "property": "plasma frequency and Fermi velocity", "method": {"name": "r²SCAN", "program": "The DFT code and BoltzTraP2 26.3.1", "known_error": "In our tests on 28 metals, its plasma frequencies missed the measured ones by 13% in the median and were mostly too high, most of all in the magnets Fe and FeSn, at 1.7 and 2.6 times the measured."}, "notes": ["BoltzTraP2 interpolated the bands from 1879 irreducible k-points. The sums over the Fermi surface are at 300 K, without spin–orbit coupling. The plasma frequency is Drude's, unscreened. All electrons are taken to have one mean free path λ, which isn't calculated. Correlations that make electrons heavier are left out.", "These are the figures of the magnetic order that is given, and can change much with that order."], "caution": "The crystal's structure or ground state is in some doubt; see the notes after the results.", "structure": {"cell": {"a": 8.8, "b": 8.899, "c": 9.128}, "sites": [["Sc", "8l", 0, 0.3254, 0.284], ["Sc", "8m", 0.1806, 0, 0.2676], ["Sc", "8n", 0.1971, 0.2491, 0], ["Pd", "2a", 0, 0, 0], ["Pd", "2d", 0.5, 0, 0.5], ["Cu", "4e", 0.3598, 0, 0], ["Cu", "4h", 0, 0.129, 0.5]], "relaxed_in": "r²SCAN", "starting_structure": "a calculated one from the Alexandria database"}, "values": {"plasma_frequency_eV": 2.0, "rms_fermi_velocity_1e5_m_per_s": 1.89, "resistivity_times_mean_free_path_1e-16_ohm_m2": 25.5, "lowest_plasma_frequency_eV": 1.92, "highest_plasma_frequency_eV": 2.1, "resistivity_times_mean_free_path_along_best_axis_1e-16_ohm_m2": 22.7, "resistivity_times_mean_free_path_along_worst_axis_1e-16_ohm_m2": 29.8, "spin_polarisation_of_current_percent": 3}, "ground_state": {"method": "r²SCAN", "program": "dft", "energy_above_hull_meV_per_atom": 49, "magnetic_order": "ferromagnetic", "kind_of_order_is_decided_in_this_method": false}, "notes_on_the_results": {"notes": ["The plasma frequency is 2.10 eV along b, 1.98 along c and 1.92 along a, with a root mean square of 2.00.", "The resistivity times λ is 22.7 × 10⁻¹⁶ Ω m² along b, 24.9 along c and 29.8 along a, with a harmonic mean of 25.5.", "The mean plasma frequency is 1.44 eV for the majority spin and 1.40 eV for the minority spin, which add in squares. In these sums the two spins have 0.51 and 0.34 states per eV and atom, with root-mean-square velocities of 1.75 and 2.09 × 10⁵ m/s. With one relaxation time, the current's spin polarisation is 3%, in favour of the majority spin.", "The remaining notes are on the crystal's structure and ground state.", "The magnetic order is undecided, since the lowest states are too close to rank with confidence. DFT often gives a metal weak moments that the real one lacks, so this one's may not be real."]}, "run_times": {"this_property": ["r²SCAN single point with band energies, 14 runs (18 atoms, 256 k-points, spin-polarised): from 71 s (bands at 376 k-points) to 4.4 min (bands at 320 k-points) on 16 vCPUs, summing to 38 min.", "BoltzTraP2, band interpolation and Boltzmann transport, 5 runs (18 atoms): from 5 s (21 bands, 46 irreducible k-points) to 27 s (22 bands, 1,879 irreducible k-points) on 4 vCPUs (AMD EPYC), summing to 58 s.", "Together these used 10 vCPU-hours."]}}